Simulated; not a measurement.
{"material": "amorphous Ni₅₀Pd₅₀", "nominal_atomic_percent": {"Ni": 50.0, "Pd": 50.0}, "how_its_cells_were_made": "The learned potential PET-MAD-S 1.6 cooled 6 melts of about 100 atoms (starting temperature 1500 to 1700 K) at 11 to 39 K/ps, with its pressure corrected to DFT's, to 45% of their starting temperature, and then to 300 K in a few ps. VASP, in r²SCAN at one k-point, without spin, then relaxed each glass's atoms and volume at 0 K. So fast a quench leaves more disorder than a real glass has, and the composition may really crystallise or unmix.", "cell": "Number 2 of 6. One cell's values scatter about the glass's.", "atoms_in_the_cell": {"Ni": 50, "Pd": 50}, "structure": {"method": "A learned potential's quench, relaxed in r²SCAN by VASP.", "cubic_cell_side_angstrom": 10.915, "positions_angstrom": {"Ni": [[8.52, 4.28, 0.74], [5.79, 3.09, 5.0], [4.77, 10.36, 3.8], [1.34, 8.72, 10.02], [6.25, 9.27, 5.51], [4.5, 0.05, 6.1], [9.47, 3.81, 3.07], [1.89, 0.16, 0.22], [6.3, 4.32, 7.09], [1.65, 8.32, 5.38], [6.7, 10.89, 7.03], [8.05, 0.42, 10.51], [2.85, 7.76, 0.74], [5.29, 7.94, 3.81], [0.23, 3.28, 1.49], [2.53, 10.39, 4.79], [3.22, 6.9, 6.88], [7.84, 4.6, 5.0], [3.92, 5.61, 10.69], [5.11, 8.55, 7.82], [4.45, 6.61, 1.95], [7.17, 9.38, 3.37], [0.25, 1.74, 10.57], [7.11, 3.35, 2.86], [5.03, 5.93, 8.4], [0.41, 0.82, 1.96], [10.56, 7.84, 0.41], [9.85, 5.89, 4.08], [3.02, 8.7, 3.11], [9.17, 10.51, 2.53], [10.72, 4.1, 10.21], [0.89, 4.32, 3.61], [6.52, 0.7, 4.72], [1.22, 9.29, 1.54], [10.07, 8.08, 4.95], [7.63, 9.3, 0.78], [4.78, 0.06, 8.42], [6.24, 5.24, 1.11], [10.12, 1.1, 6.0], [4.41, 3.88, 1.37], [7.73, 7.28, 4.51], [2.81, 0.04, 2.47], [8.77, 10.26, 4.88], [3.26, 7.39, 9.16], [3.36, 1.64, 4.72], [6.67, 7.45, 2.08], [5.82, 10.86, 10.61], [3.99, 8.69, 5.57], [8.05, 5.65, 2.65], [4.23, 4.81, 6.13]], "Pd": [[2.77, 1.47, 9.03], [1.84, 0.91, 6.62], [4.07, 1.37, 0.46], [4.67, 3.42, 9.57], [8.29, 8.8, 6.75], [5.55, 7.55, 10.46], [10.16, 10.29, 0.26], [7.73, 2.2, 6.35], [7.33, 6.91, 8.32], [9.67, 8.73, 9.06], [2.2, 3.52, 10.64], [10.16, 3.64, 5.56], [0.37, 4.83, 7.82], [4.98, 1.93, 2.92], [2.71, 9.48, 7.61], [2.85, 4.83, 8.31], [2.38, 2.44, 2.18], [0.84, 7.49, 7.81], [5.84, 6.75, 6.09], [2.28, 5.34, 1.8], [5.8, 5.39, 3.74], [0.64, 10.77, 8.91], [6.86, 0.46, 2.01], [9.69, 6.13, 9.35], [8.88, 2.6, 9.76], [10.88, 9.77, 6.57], [8.97, 0.35, 8.09], [4.44, 2.4, 7.02], [0.05, 2.31, 8.06], [9.23, 8.03, 2.52], [0.32, 9.99, 3.8], [3.53, 3.99, 3.89], [9.28, 6.33, 6.5], [6.95, 4.74, 9.71], [8.66, 4.17, 7.75], [3.28, 6.52, 4.34], [1.33, 6.15, 10.26], [0.91, 7.31, 3.07], [6.53, 2.62, 0.47], [0.77, 1.78, 4.2], [0.98, 5.95, 5.54], [10.44, 5.64, 1.49], [8.73, 1.67, 3.98], [6.58, 1.79, 8.76], [3.67, 9.68, 10.17], [7.08, 9.44, 9.13], [9.09, 1.89, 1.38], [8.12, 6.88, 0.22], [1.99, 3.5, 6.06], [4.97, 9.32, 1.56]]}}, "density": {"method": "The volume that VASP's r²SCAN gave after the learned potential's quench.", "known_error": "Against 31 measured amorphous metals it was 3% high on average, and its root-mean-square error in a change was 9%.", "g_per_cm3": 10.5}, "resistivity": {"method": "Calculated by the Kubo–Greenwood formula, in r²SCAN without spin, by our plane-wave PAW DFT code, at 500 eV on a shifted 3×3×3 mesh. The formula's delta function is broadened to a half-width of 0.1 eV at 1/e of its height. The conductivity is averaged over the axes. The structure is VASP's relaxed one, with no thermal motion, so the temperature enters only by the Fermi function. Spin–orbit coupling, localisation beyond the cell, and a real sample's impurities, voids and surfaces are left out.", "known_error": "It narrowly missed our bar on 93 measured amorphous metals with under 40% of Mn, Fe and Co. It was about 10% low on average, and the root-mean-square error of the logarithm was 26% (32% among films), against 53% for one constant. By a split made afterwards, the 71 that are based on transition metals give 21% against 28%, with 83% of clearly different pairs in the right order, where our bar is 85%. All ten that measure over 300 µΩ cm came out at 0.4 to 0.7 of that. Only one of the 93 held nitrogen, and none was a boride or phosphide of an early transition metal.", "cautions": ["Some of these results are doubtful; see the notes after them."], "at_300_k_microohm_cm": 60.6, "at_other_broadenings_microohm_cm": {"0.05 eV": 58.9, "0.2 eV": 68.0, "0.4 eV": 91.3}, "notes_on_the_results": {"cautions": ["In this cell, Bragg reflections are stronger than in most of our glasses, and such partial order can lower the resistivity.", "Among the 16 checked alloys that were calculated at under 100 µΩ cm, one constant did nearly as well as this method (27% against 24%), and so good a conductor can need a larger cell."]}}, "density_of_states": {"method": "Our sums over the same levels, in r²SCAN without spin, by our plane-wave PAW DFT code, each broadened by exp(−x²/s²) with s = 0.15 eV, and counting both spins.", "known_error": "It wasn't checked against measurements. A measured Sommerfeld coefficient is larger than the bare one, by the electrons' coupling to vibrations and spins.", "at_the_fermi_level_per_ev_and_atom": 2.4}, "run_times": ["r²SCAN ground state and Kubo–Greenwood sums in our DFT code (100 atoms): 297 s on 16 vCPUs (AMD EPYC)."]}